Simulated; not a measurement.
{"material": "amorphous SiO₂/largely crystalline HfO₂ with an oxide layer of 50% Eu and 50% La", "family": "dipole layers between amorphous silica and largely crystalline hafnia", "design": {"dopant": "La", "codopant": "Eu", "share": 50}, "added_cations_1e14_per_cm2": {"Eu": 3.63, "La": 3.63}, "method": "Learned potentials made this structure. NEP89 quenched the two films, and PET-MAD relaxed them, and then, with every mass set to 25 u, melted the middle of the stack at 5000 K, held it at 3200 K for 4.5 ps, cooled it to 1400 K in 9 ps and then to 100 K, and relaxed it. r²SCAN in VASP at 420 eV (PAW, Γ point, dipole correction) then relaxed it for up to 12 steps, towards 0.12 eV/Å. Atoms tagged 0 stayed where the potentials put them, and those tagged 2 moved as one body. A threshold shift is the vacuum step of a blank, which is the same stack with a layer of HfO₂, less this stack's. The learned potential is poor for open 4f shells, so it melted Y in place of Eu, and only the DFT relaxation tells the two apart. There Eu is trivalent, with its 4f electrons held in the core, so their levels are left out of the gap. Our DFT code has no PAW file of Eu, Gd or Yb with 4f in the core, so VASP calculated these cells. The undoped ones are our DFT code's.", "check_against_measurements": "This method missed its check: for six elements, differences between mean shifts were 0.32 V off, where 0.25 was allowed and predicting no change gives 0.44. That supports a large change's direction, and not its size. The other quantities are unchecked. No measured shift was compared for Eu.", "limits": "There is no silicon channel, gate metal or fixed charge, and the layer was put at the interface by hand. The potentials have no explicit long-range electrostatics. PET-MAD's energies favour large dipoles more than r²SCAN's do, so it probably exaggerates differences between layers. The slab's free faces can set its gap. The melt's height is fixed by an assumed volume for each oxide, which the added thickness mostly repeats.", "note": "This is one small glass. Its step scatters from glass to glass by 0.6 to 1.2 V, depending on the layer, so only the mean of many is a prediction. A state's shares are of its weight inside VASP's PAW spheres, and another division would give other shares.", "zero_of_the_shifts": "The blank only adds HfO₂ to HfO₂, which should shift nothing, yet its vacuum step lies 0.26 ± 0.05 V from that of the stack with no layer, for an unknown cause. So the zero of these shifts is unsure by about that much, and those from the blank were mostly more negative than the measured ones.", "threshold_shift_of_all_cells_V": {"mean": -0.536, "standard_error": 0.068, "cells": 127, "mean_from_the_stack_with_no_layer": -0.275}, "r2SCAN": {"vacuum_step_hafnia_less_silica_eV": -0.147, "slab_gap_eV": 4.295, "highest_filled_state_shares": {"O": 0.95, "Si": 0.0, "Hf": 0.05, "Eu": 0.0, "La": 0.0}, "lowest_empty_state_shares": {"O": 0.3, "Si": 0.13, "Hf": 0.15, "Eu": 0.21, "La": 0.21}, "threshold_shift_V": -1.315, "largest_force_left_eV_per_angstrom": 0.175, "dopants": {"Eu": {"effective_coordination_number": 5.91, "oxygen_bond_angstrom": 2.336, "share_of_its_oxygens_on_Si": 0.15, "share_of_its_oxygens_on_Hf": 0.8}, "La": {"effective_coordination_number": 5.32, "oxygen_bond_angstrom": 2.438, "share_of_its_oxygens_on_Si": 0.24, "share_of_its_oxygens_on_Hf": 0.81}}, "Si_O_Si_bridges": 45, "oxygens_on_one_Si": 6, "O_O_bonds": 0}, "structure_from_the_learned_potentials": {"cell_angstrom": [10.5, 10.5, 30.0], "elements": "O Si O O O O O O O O O O O Si Si Si O O Si Si O O O O Si Si O Si Si O Si O Si O O O O Si O Si Si O O O Si O O O O O Si O O O O O O O Si O Si O Si O O Si Si Si Si O O O Hf O O Hf Hf O O O O O O O O O O O O Hf O O O Hf O Hf O O O O O O Hf O Hf O O Hf Hf Hf O O Hf O O O Hf Hf O O O O Hf O Hf Hf O Hf O Hf O Hf O O Hf Hf O O O Hf O O O Hf Eu O Eu O La O La O Eu O O La O La O Eu O O O O", "tags": "01100111000100001100110111110001100100111000001010010110000111100011001111121122222111212221111211212221112211212222112211212122112221122211121211111111111111111111", "positions_angstrom": [[9.02, 7.674, 6.329], [9.383, 7.233, 11.506], [2.897, 7.416, 11.008], [6.569, 7.898, 8.939], [5.704, 0.952, 7.981], [2.238, 8.907, 12.928], [8.176, 2.424, 14.0], [2.699, 1.606, 10.142], [7.184, 9.766, 6.391], [5.627, 4.313, 5.763], [6.888, 3.154, 7.648], [1.18, 2.937, 11.755], [9.786, 10.264, 6.289], [10.114, 6.482, 6.667], [3.222, 9.884, 6.609], [6.782, 3.162, 6.02], [8.513, 8.387, 10.847], [1.439, 6.769, 14.433], [4.653, 4.762, 7.029], [9.652, 3.538, 6.304], [5.872, 6.074, 10.77], [0.246, 7.054, 10.626], [3.261, 10.345, 8.161], [5.83, 2.652, 10.005], [6.817, 5.509, 11.981], [1.776, 6.687, 10.118], [1.888, 9.728, 10.354], [0.026, 6.262, 13.8], [9.175, 4.836, 8.926], [6.327, 1.685, 5.529], [5.993, 0.391, 6.457], [6.748, 10.08, 10.346], [2.853, 8.98, 11.446], [0.166, 2.249, 6.162], [3.303, 5.57, 6.604], [0.344, 5.08, 12.681], [5.41, 5.811, 7.995], [2.508, 6.942, 7.021], [4.325, 9.653, 11.346], [5.506, 2.711, 11.561], [7.646, 8.943, 9.609], [2.224, 7.022, 8.614], [3.272, 8.268, 6.529], [9.987, 6.098, 8.259], [8.67, 9.215, 6.82], [1.891, 0.118, 5.988], [8.345, 5.964, 11.667], [4.352, 3.371, 7.865], [5.831, 1.23, 12.184], [10.084, 5.055, 5.857], [0.534, 0.724, 6.692], [9.857, 4.285, 10.296], [1.067, 7.062, 6.31], [2.615, 1.246, 13.013], [6.548, 3.855, 12.113], [8.748, 9.251, 8.441], [8.274, 3.358, 5.448], [9.363, 3.619, 7.887], [5.638, 2.512, 8.454], [3.966, 3.113, 11.812], [5.833, 10.115, 11.704], [4.007, 7.46, 14.404], [0.665, 4.378, 11.241], [4.597, 10.316, 5.889], [0.81, 0.624, 8.321], [6.348, 6.304, 9.195], [2.626, 2.144, 11.7], [2.531, 8.072, 14.301], [2.168, 0.381, 9.211], [7.698, 5.417, 9.19], [6.397, 9.401, 13.02], [1.855, 5.088, 10.407], [3.64, 7.605, 19.247], [1.914, 6.519, 19.683], [7.209, 9.058, 20.814], [2.025, 0.813, 24.119], [2.13, 10.316, 20.466], [4.833, 6.11, 19.454], [3.774, 7.211, 24.551], [3.774, 10.018, 24.492], [7.272, 10.02, 24.5], [7.275, 1.962, 24.55], [3.774, 4.769, 24.497], [5.736, 3.458, 18.642], [7.369, 3.423, 20.913], [5.441, 2.609, 14.681], [9.014, 4.816, 22.543], [2.081, 3.877, 18.507], [9.023, 7.537, 22.736], [9.023, 0.815, 24.122], [5.522, 10.064, 22.538], [2.097, 9.141, 18.73], [3.754, 3.78, 20.92], [5.5, 10.325, 20.337], [0.324, 8.939, 20.795], [2.024, 6.063, 24.124], [9.431, 6.631, 19.703], [6.587, 5.79, 13.572], [9.013, 10.064, 22.538], [7.571, 3.98, 16.33], [7.272, 4.771, 24.505], [5.523, 4.815, 22.543], [5.525, 0.814, 24.123], [0.236, 6.589, 17.322], [5.613, 4.455, 20.322], [3.76, 8.774, 20.933], [3.774, 1.959, 24.55], [0.275, 3.4, 23.024], [8.938, 0.023, 16.807], [3.445, 9.592, 16.909], [2.022, 4.811, 22.541], [2.687, 0.947, 17.004], [3.776, 8.649, 23.021], [2.025, 2.285, 22.732], [5.524, 7.536, 22.738], [2.021, 10.06, 22.536], [2.021, 4.596, 20.328], [8.849, 4.856, 20.475], [0.272, 10.019, 24.489], [0.275, 7.211, 24.55], [0.746, 1.071, 19.943], [6.937, 0.967, 19.568], [0.275, 8.648, 23.02], [7.325, 1.244, 16.632], [7.274, 3.405, 23.027], [0.306, 7.835, 18.982], [7.276, 7.213, 24.552], [3.775, 3.4, 23.023], [0.228, 3.892, 20.851], [6.938, 3.827, 14.516], [0.276, 1.96, 24.549], [9.023, 6.066, 24.127], [5.526, 2.287, 22.738], [4.828, 10.223, 15.567], [9.104, 5.336, 16.903], [5.525, 6.064, 24.128], [9.024, 2.288, 22.736], [0.273, 4.77, 24.495], [7.608, 6.738, 16.84], [7.404, 2.538, 18.18], [7.113, 5.888, 20.502], [2.024, 7.534, 22.734], [10.417, 0.999, 15.97], [7.274, 8.654, 23.024], [0.883, 2.066, 17.899], [8.684, 4.177, 18.59], [9.099, 0.104, 20.247], [2.156, 9.088, 15.497], [2.168, 5.315, 16.645], [5.078, 9.14, 18.678], [7.134, 7.537, 19.001], [9.308, 9.181, 18.382], [3.452, 1.704, 15.015], [7.885, 9.485, 15.437], [9.222, 1.416, 18.386], [6.226, 7.812, 14.986], [9.833, 7.519, 13.035], [0.044, 2.856, 14.541], [0.048, 3.822, 16.624], [6.69, 0.64, 14.56], [3.8, 0.845, 20.278], [2.259, 3.472, 15.189], [9.556, 5.477, 14.811], [3.558, 7.461, 17.247]]}, "structure_after_r2SCAN": {"cell_angstrom": [10.5, 10.5, 30.0], "elements": "O Si O O O O O O O O O O O Si Si Si O O Si Si O O O O Si Si O Si Si O Si O Si O O O O Si O Si Si O O O Si O O O O O Si O O O O O O O Si O Si O Si O O Si Si Si Si O O O Hf O O Hf Hf O O O O O O O O O O O O Hf O O O Hf O Hf O O O O O O Hf O Hf O O Hf Hf Hf O O Hf O O O Hf Hf O O O O Hf O Hf Hf O Hf O Hf O Hf O O Hf Hf O O O Hf O O O Hf Eu O Eu O La O La O Eu O O La O La O Eu O O O O", "tags": "01100111000100001100110111110001100100111000001010010110000111100011001111121122222111212221111211212221112211212222112211212122112221122211121211111111111111111111", "positions_angstrom": [[9.02, 7.674, 6.329], [9.41, 7.283, 11.49], [2.932, 7.471, 10.994], [6.569, 7.898, 8.939], [5.704, 0.952, 7.981], [2.313, 8.964, 12.936], [8.231, 2.592, 13.932], [2.7, 1.652, 10.079], [7.184, 9.766, 6.391], [5.627, 4.313, 5.763], [6.888, 3.154, 7.648], [1.207, 2.99, 11.737], [9.786, 10.264, 6.289], [10.114, 6.482, 6.667], [3.222, 9.884, 6.609], [6.782, 3.162, 6.02], [8.516, 8.415, 10.832], [1.491, 6.873, 14.428], [4.653, 4.762, 7.029], [9.652, 3.538, 6.304], [5.877, 6.116, 10.77], [0.27, 7.113, 10.601], [3.261, 10.345, 8.161], [5.858, 2.699, 9.992], [6.836, 5.578, 11.986], [1.802, 6.73, 10.13], [1.9, 9.763, 10.372], [0.086, 6.366, 13.786], [9.175, 4.836, 8.926], [6.327, 1.685, 5.529], [5.993, 0.391, 6.457], [6.769, 10.131, 10.311], [2.897, 9.033, 11.449], [0.166, 2.249, 6.162], [3.303, 5.57, 6.604], [0.398, 5.179, 12.662], [5.41, 5.811, 7.995], [2.508, 6.942, 7.021], [4.361, 9.71, 11.295], [5.519, 2.785, 11.549], [7.639, 8.96, 9.603], [2.224, 7.022, 8.614], [3.272, 8.268, 6.529], [9.987, 6.098, 8.259], [8.67, 9.215, 6.82], [1.891, 0.118, 5.988], [8.372, 6.012, 11.662], [4.352, 3.371, 7.865], [5.839, 1.296, 12.154], [10.084, 5.055, 5.857], [0.534, 0.724, 6.692], [9.877, 4.321, 10.297], [1.067, 7.062, 6.31], [2.676, 1.255, 12.913], [6.555, 3.928, 12.103], [8.748, 9.251, 8.441], [8.274, 3.358, 5.448], [9.363, 3.619, 7.887], [5.638, 2.512, 8.454], [3.972, 3.189, 11.755], [5.86, 10.18, 11.677], [4.077, 7.495, 14.397], [0.691, 4.432, 11.241], [4.597, 10.316, 5.889], [0.81, 0.624, 8.321], [6.348, 6.304, 9.195], [2.647, 2.195, 11.64], [2.62, 8.146, 14.317], [2.168, 0.381, 9.211], [7.698, 5.417, 9.19], [6.444, 9.455, 12.975], [1.88, 5.134, 10.403], [3.73, 7.745, 19.244], [2.009, 6.676, 19.664], [7.284, 9.244, 20.789], [2.13, 1.021, 24.085], [2.225, 10.453, 20.438], [4.958, 6.299, 19.474], [3.878, 7.42, 24.517], [3.878, 10.227, 24.458], [7.377, 10.229, 24.465], [7.38, 2.17, 24.516], [3.879, 4.977, 24.463], [5.883, 3.681, 18.617], [7.484, 3.602, 20.891], [5.513, 2.743, 14.674], [9.119, 5.024, 22.509], [2.183, 4.068, 18.505], [9.128, 7.745, 22.702], [9.128, 1.023, 24.088], [5.627, 10.272, 22.504], [2.192, 9.261, 18.704], [3.863, 3.979, 20.894], [5.575, 10.487, 20.306], [0.448, 9.084, 20.769], [2.129, 6.272, 24.09], [9.539, 6.773, 19.665], [6.621, 5.882, 13.571], [9.118, 10.273, 22.504], [7.69, 4.083, 16.298], [7.377, 4.98, 24.471], [5.628, 5.024, 22.508], [5.63, 1.022, 24.089], [0.309, 6.747, 17.294], [5.727, 4.64, 20.311], [3.859, 8.944, 20.901], [3.879, 2.168, 24.515], [0.38, 3.608, 22.99], [9.036, 0.171, 16.802], [3.585, 9.68, 16.928], [2.126, 5.019, 22.507], [2.848, 1.026, 17.0], [3.881, 8.858, 22.987], [2.13, 2.493, 22.698], [5.629, 7.745, 22.704], [2.126, 10.268, 22.502], [2.128, 4.778, 20.327], [8.96, 5.011, 20.447], [0.377, 10.227, 24.455], [0.38, 7.42, 24.515], [0.854, 1.224, 19.942], [6.982, 1.141, 19.519], [0.38, 8.857, 22.986], [7.422, 1.371, 16.615], [7.379, 3.613, 22.992], [0.401, 7.985, 18.966], [7.38, 7.421, 24.518], [3.88, 3.609, 22.989], [0.337, 4.077, 20.828], [7.0, 3.959, 14.513], [0.381, 2.168, 24.514], [9.128, 6.274, 24.093], [5.631, 2.495, 22.704], [4.978, 10.229, 15.575], [9.188, 5.493, 16.898], [5.63, 6.273, 24.094], [9.129, 2.497, 22.702], [0.378, 4.978, 24.461], [7.669, 6.864, 16.812], [7.506, 2.702, 18.14], [7.237, 6.05, 20.496], [2.129, 7.742, 22.7], [10.497, 1.128, 15.922], [7.378, 8.862, 22.99], [1.043, 2.203, 17.877], [8.78, 4.345, 18.559], [9.171, 0.293, 20.243], [2.293, 9.188, 15.502], [2.231, 5.453, 16.635], [5.149, 9.29, 18.638], [7.238, 7.695, 19.006], [9.42, 9.328, 18.353], [3.502, 1.764, 14.956], [8.02, 9.6, 15.43], [9.307, 1.593, 18.331], [6.307, 7.925, 15.025], [9.885, 7.606, 13.002], [0.057, 3.004, 14.553], [0.126, 4.008, 16.607], [6.814, 0.75, 14.518], [3.881, 0.99, 20.231], [2.3, 3.549, 15.192], [9.604, 5.599, 14.795], [3.658, 7.561, 17.249]]}, "run_times": ["melt and quench of 2 cells with the learned potential PET-MAD, 64 runs (164 atoms): 2,066 to 4,894 s each on 4 vCPUs (AMD EPYC, Intel Xeon).", "r²SCAN relaxation in VASP, 127 runs (164 atoms): 2,316 to 6,812 s each on 16 vCPUs (AMD EPYC, Intel Xeon).", "HSE06 single point in VASP, 4 runs (164 atoms): 1,960 to 2,099 s each on 16 vCPUs (AMD EPYC)."]}